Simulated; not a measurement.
{"molecule": "Se(NH2)(OiPr)", "what": "The cross section and rate for the ionisation of amido(isopropoxo)selenium by electrons, with its polarisability, in the gas", "formula": "C3H9NOSe", "ligands": {"NH2": "amido", "OiPr": "isopropoxo"}, "about": "Each species is calculated as one molecule in vacuum, in its lowest form found. Molecules are chosen to fill series, and some have never been made.", "series": ["The ions of M(NH2)(OiPr), in the gas", "The ions of Se(OiPr)X, in the gas", "The ions of Se(NH2)X, in the gas", "The ions of Se(NH2)₂₋ₙ(OiPr)ₙ, in the gas"], "method": {"structure": "The lowest form found of the neutral, a singlet, from starts that the learned potential OrbMol-v2 proposed. It was relaxed in ωB97X-D3(BJ), in PySCF.", "cross_section": "The binary-encounter-Bethe (BEB) model of Kim and Rudd (Phys. Rev. A 50, 3954), a formula with no fitted constant, on the binding and kinetic energies of Hartree–Fock orbitals from PySCF 2.15.1. Those are in def2-TZVP. The level with the largest share (94%) of the orbital that ωB97X-D3(BJ)'s ion lacks is moved to ωB97M-V's vertical ionisation energy, as is any that lies above that, and the others keep Hartree–Fock's energies, which are often too deep. The rates depend strongly on those levels, so they're rougher than the peak. It's the total over all the ions that a collision gives, but leaves out excitation followed by autoionisation. Orbitals of like energies are listed together. Atoms beyond Ne have that basis uncontracted, and SBKJC core potentials, after Huo and Kim (Chem. Phys. Lett. 319, 576). Ionisation from those cores is left out.", "on_G₀W₀'s_levels": "The same sum, on ωB97X-D3(BJ)'s orbitals in that basis, with their binding energies from PySCF's G₀W₀ (density-fitted, by analytic continuation), and with no level moved. Each estimates a band of the photoelectron spectrum, without spin–orbit coupling, though beyond about 20 eV a real band often breaks up into satellites. Levels that DFT puts deeper than 40 eV only keep DFT's energies, and are marked so. A level's make-up is Löwdin's, in the free atoms' orbitals.", "dipole_and_polarisability": "ωB97M-V without its VV10 term, in PySCF, with all electrons in x2c-TZVPPall and diffuse functions. The polarisability is the electronic part alone, from the dipole in small static fields."}, "checks_against_measurements": ["On 13 measured peak cross sections of main-group molecules (etchants, CO2 and halides of Si, Ga, Ge and Sn), BEB on Hartree–Fock's levels is off by a mean of 1.54 Å² (20.6%), and it misses the limits that were set beforehand (20% in values, 50% in their differences, and 85% of those with the right sign). Its mean signed error is -9.8%, and its largest is 3.71 Å². Its differences between related molecules are 38% off, and 10 of the 11 that are clearly not zero have the right sign. On those 13, BEB on G₀W₀'s levels is off by 22.7%, and misses the limits too. On 7 more (alcohols, oxides of nitrogen and C2H2), which are too few to judge, the two are off by 12.5% and 20.6%, or 16.1% and 19.5% with a rough value for SiMe4.", "The rates, and the cross sections away from the peak, aren't checked.", "On 240 measured photoelectron bands up to 20 eV, of 50 small closed-shell molecules with no metal (matched in order), G₀W₀ is off by a mean of 0.24 eV (1.6%) and at most 1.0 eV, which passes the limit of 3% that was set beforehand. On 58 measured first bands of closed shells, many with heavy atoms, G₀W₀ is off by a mean of 0.15 eV (1.3%) and at most 0.5 eV, which passes the limit of 3% that was set beforehand. Radicals' aren't checked.", "On 16 measured polarisabilities (of hydrides, halides, three metallocenes and OsO4), ωB97M-V is off by a mean of 0.31 Å³ (3.6%), which passes the limit of 6% that was set beforehand, as do its trends. It had no case like this one, so this counts as unchecked."], "vertical_ionisation_energy_eV": {"ωB97M-V": 8.6, "PBE0-D3(BJ)": 8.49, "r²SCAN-D4": 8.4, "B2GP-PLYP-D3(BJ)": 8.55, "CCSD(T)": 8.64}, "Hartree–Fock_orbitals_[binding_eV,kinetic_eV,electrons]": [[9.1, 22.2, 2, "moved to the ionisation energy"], [11.7, 48.4, 4], [12.8, 35.4, 2], [13.6, 32.6, 2], [14.1, 35.9, 2], [14.6, 28.0, 2], [14.8, 37.8, 2], [15.0, 32.5, 2], [16.8, 35.6, 4], [18.0, 33.1, 2], [18.5, 34.8, 2], [21.4, 37.7, 2], [23.9, 28.6, 2], [25.5, 34.9, 2], [28.4, 39.0, 2], [31.9, 45.9, 2], [36.7, 64.9, 2], [305.8, 435.9, 6], [423.9, 601.9, 2], [559.5, 794.5, 2]], "BEB_cross_section_Å²": {"10 eV": 0.333, "12 eV": 0.844, "15 eV": 2.16, "20 eV": 5.37, "30 eV": 10.3, "50 eV": 14.5, "70 eV": 15.5, "100 eV": 15.2, "200 eV": 12.1, "500 eV": 7.15, "1000 eV": 4.34}, "its_peak": {"eV": 76, "Å²": 15.6}, "BEB_rate_coefficient_for_Maxwellian_electrons_m³_per_s": {"kT = 2 eV": {"value": 4.8e-16, "with_the_methods'_highest_and_lowest_ionisation_energies": [4.7e-16, 5.3e-16]}, "kT = 3 eV": {"value": 3.3e-15, "with_the_methods'_highest_and_lowest_ionisation_energies": [3.3e-15, 3.6e-15]}, "kT = 5 eV": {"value": 2e-14, "with_the_methods'_highest_and_lowest_ionisation_energies": [2e-14, 2.1e-14]}, "kT = 10 eV": {"value": 1e-13, "with_the_methods'_highest_and_lowest_ionisation_energies": [1e-13, 1.1e-13]}}, "on_G₀W₀'s_levels": {"G₀W₀_levels_[binding_eV,kinetic_eV,electrons,make-up]": [[8.7, 24.2, 2, "86% Se 4p"], [10.2, 54.7, 2, "47% O 2p, 37% N 2p"], [10.7, 49.4, 2, "35% O 2p, 28% N 2p"], [11.8, 37.2, 2, "31% C 2p, 26% H 1s"], [12.8, 33.6, 2, "57% C 2p, 29% H 1s"], [13.1, 37.8, 2, "32% C 2p, 22% O 2p"], [13.5, 36.7, 2, "31% C 2p, 27% O 2p"], [13.9, 28.6, 2, "56% C 2p, 35% H 1s"], [14.1, 31.5, 2, "42% C 2p, 22% H 1s"], [15.2, 34.9, 2, "46% C 2p, 21% O 2p"], [15.6, 32.6, 2, "54% C 2p"], [16.6, 34.2, 2, "36% C 2p, 22% O 2p"], [17.3, 35.3, 2, "63% N 2p, 29% H 1s"], [19.2, 38.8, 2, "27% H 1s, 25% C 2p"], [21.5, 31.1, 2, "43% Se 4s"], [22.6, 35.5, 2, "45% C 2s, 30% H 1s"], [24.7, 39.9, 2, "50% C 2s, 20% H 1s"], [27.6, 46.1, 2, "54% N 2s, 22% H 1s"], [30.9, 63.2, 2, "60% O 2s"], [279.9, 435.5, 6, "99% C 1s", "DFT's"], [392.6, 601.4, 2, "100% N 1s", "DFT's"], [523.1, 793.9, 2, "100% O 1s", "DFT's"]], "BEB_cross_section_Å²": {"10 eV": 0.295, "12 eV": 1.03, "15 eV": 2.82, "20 eV": 6.61, "30 eV": 12.1, "50 eV": 16.6, "70 eV": 17.6, "100 eV": 17.1, "200 eV": 13.5, "500 eV": 7.9, "1000 eV": 4.78}, "its_peak": {"eV": 73, "Å²": 17.6}, "BEB_rate_coefficient_for_Maxwellian_electrons_m³_per_s": {"kT = 2 eV": 5.6e-16, "kT = 3 eV": 4.1e-15, "kT = 5 eV": 2.5e-14, "kT = 10 eV": 1.2e-13}, "agreement": "Its first level, at 8.67 eV, is 1% above ωB97M-V's vertical ionisation energy. Its peak is 13% above that on Hartree–Fock's levels, and its rate at kT = 3 eV is 21% above theirs."}, "in_ωB97M-V": {"dipole_moment_D": 1.9, "mean_polarisability_Å³": 12.1}, "atoms_in_ωB97X-D3(BJ)_Å": "Se 0.000 0.000 0.000; N 1.609 -0.622 -0.516; H 2.402 -0.098 -0.176; H 1.681 -0.829 -1.502; C 0.657 3.716 -1.400; C 0.449 2.700 -0.288; C -0.430 3.229 0.838; O -0.152 1.544 -0.901; H 1.136 4.627 -1.008; H 1.293 3.297 -2.194; H -0.311 3.995 -1.845; H 1.434 2.409 0.125; H -1.416 3.520 0.442; H 0.032 4.108 1.313; H -0.576 2.459 1.612", "run_times": ["ωB97X-D3(BJ) relaxations of a neutral species, with its vibrations, and its single points in four functionals and with spin–orbit coupling, and its ions at that structure, its Hartree–Fock orbitals and its dipole in small fields, in PySCF (15 atoms): 663 s on 8 vCPUs (AMD EPYC).", "ωB97X-D3(BJ) single points of a neutral and its cation, with the neutral's Hartree–Fock orbitals and G0W0 levels, in PySCF (15 atoms): 92 s on 4 vCPUs (Intel Xeon)."]}